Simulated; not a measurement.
{"formula": "SrMg7Zn5", "space_group": "Imm2", "property": "Bader charges", "method": {"name": "r²SCAN, with Bader's analysis of the density", "program": "our DFT code", "known_error": "In our tests on over 100 crystals, our DFT code's and VASP's mean charges of an element differed by 0.01 e in the median, and by about 0.3 e at most, in perchlorates, where our DFT code's match a calculation with all the electrons."}, "notes": ["Sites are numbered by element in the order of the structure's list, and are given only where an element's atoms differ by 0.05 e or more.", "A Bader charge is not an oxidation state: in a salt it's usually smaller, and in an alloy it also counts how the atoms share the space.", "Our own script averages the atoms' charges, and gives any maximum of the density on a bond between two like atoms of a non-metal or metalloid to those atoms.", "Electrons between the atoms, as in an electride, count as an atom's unless the density has a maximum there."], "caution": "Some of these results are doubtful; see the notes after them.", "structure": {"cell": {"a": 5.462, "b": 9.682, "c": 9.788}, "sites": [["Sr", "2a", 0, 0, 0], ["Mg", "2a", 0, 0, 0.3419], ["Mg", "2a", 0, 0, 0.644], ["Mg", "2b", 0, 0.5, 0.2702], ["Mg", "4d", 0, 0.2899, 0.4979], ["Mg", "4d", 0, 0.3502, 0.99], ["Zn", "2b", 0, 0.5, 0.7142], ["Zn", "8e", 0.2489, 0.2559, 0.7455]], "relaxed_in": "r²SCAN", "starting_structure": "a calculated one from the Alexandria database"}, "values": {"mean_charges_e": {"Sr": 1.2, "Mg": null, "Zn": -1.77}, "charges_of_unlike_sites_e": {"Zn1": -1.12, "Zn2": -1.93}, "mean_basin_volumes_Å3": {"Sr": 20.6, "Mg": 9.8, "Zn": 32.2}, "electrons_outside_the_atoms_per_formula_unit": null}, "ground_state": {"method": "r²SCAN", "program": "our DFT code", "energy_above_hull_meV_per_atom": 10, "magnetic_order": "none"}, "notes_on_the_results": {"notes": ["The density has maxima away from the nuclei, whose 0.86 electrons per formula unit belong to no atom.", "Some are so faint that a small change of the density could remove them. Mg has +1.21 e with them and about +1.09 without, so its charge is not settled.", "The basins leave out 3% of the cell, where the density is under 0.001 electrons per bohr³ or belongs to no atom."]}, "run_times": {"this_property": ["Our DFT code, r²SCAN single point with Bader charges (13 atoms, 375 k-points): 23 s on 16 vCPUs (AMD EPYC)."]}}